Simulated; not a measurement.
{"formula": "MgCd4S5", "space_group": "I-4", "property": "pair of antisites", "of": {"defect": "Cd and Mg on each other's sites", "charge": 0}, "method": {"name": "r²SCAN+rVV10 supercell, relaxed in a fixed cell", "program": "dft", "known_error": "It wasn't checked against measurement; in our tests larger cells changed it by up to 0.52 eV, and may change it by more where the two atoms aren't neighbours or leave their sites."}, "notes": ["Two nearby atoms of unlike elements, from among Cd and Mg, were exchanged in a supercell of 60 atoms that repeats every 10.9 Å, and all atoms were relaxed in the fixed cell.", "Only the neutral defect was calculated, though in a crystal with a gap a charged one may cost less.", "The remaining notes are on the crystal's structure and ground state.", "The gap in r²SCAN+rVV10 is typically 20 to 30% too narrow, by our tests."], "structure": {"cell": {"a": 9.181, "c": 5.81}, "sites": [["Mg", "2a", 0, 0, 0], ["Cd", "8g", 0.1005, 0.2981, 0.5008], ["S", "2c", 0, 0.5, 0.25], ["S", "8g", 0.0966, 0.8053, 0.7585]], "relaxed_in": "r²SCAN+rVV10", "starting_structure": "a calculated one, made by putting other elements into a structure from the Materials Project or the Crystallography Open Database and relaxing it with the learned potential PET-OMat"}, "values": {"energy_to_exchange_two_nearby_atoms_eV": 0.02}, "ground_state": {"method": "r²SCAN+rVV10", "program": "dft", "energy_above_hull_meV_per_atom": 14, "magnetic_order": "none"}, "notes_on_the_results": {"notes": ["The cheapest pair is Cd–Mg (4.09 Å), whose exchange takes 0.02 eV.", "The mean distance to the atoms that were nearest to each site goes from 2.53 to 2.45 Å with Mg on Cd's site (4 S) and from 2.44 to 2.53 Å with Cd on Mg's site (4 S).", "The crystal's gap in r²SCAN+rVV10 is 1.98 eV, and the swap leaves no level deep in it, and no free electrons or holes.", "A learned potential (PET-OMat) gave DFT its first guesses, and found no other low minimum by pushing the atoms around this pair, leaving aside any in which it goes back. Also relaxed: Cd–Mg (4.11 Å), at the same energy."]}, "run_times": {"this_property": ["The learned potential PET-OMat, relaxations of a supercell with an antisite pair (60 atoms, 2 defect positions): 19 s on 16 vCPUs (Intel Xeon).", "r²SCAN+rVV10 relaxation in a fixed cell, 3 runs (60 atoms, 4 k-points): from 23 s to 31 s (both of those: 4 steps) on 16 vCPUs (Intel Xeon), summing to 78 s.", "r²SCAN+rVV10 single point, 6 runs (60 atoms): from 23 s (4 k-points, spin-polarised) to 78 s (18 k-points) on 16 vCPUs (Intel Xeon), summing to 4.9 min.", "r²SCAN+rVV10 single point, 2 runs (10 atoms): 10 s (24 k-points) and 27 s (108 k-points) on 4 vCPUs (Intel Xeon).", "Together these used 1.8 vCPU-hours.", "Its runs, timed or not, include those on the perfect crystal."]}}